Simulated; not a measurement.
{"formula": "ScO2", "space_group": "C2/m", "property": "point defect", "of": {"defect": "C on O's site", "site": ["O", "4i", 0.4012, 0, 0.5452]}, "method": {"name": "DD-RSH-CAM supercell at one k-point, with the atoms held where r²SCAN left them after a search in PBEsol, and corrected for its size", "program": "VASP 6.6.1, with our DFT code for the band gap and the permittivities, and pydefect 0.10.1 for the correction", "known_error": "Four deep acceptors' levels were 0.4 to 1.2 eV deeper than measured."}, "notes": ["Only the nearest neighbours are listed, so longer bonds may be left out.", "In our tests on nine oxides of Zn, Cd or main-group metals, DD-RSH-CAM's gap was always wider than the measured one, by 0.7 eV on average. So this gap may be too wide, and levels may lie nearer one edge or both than is given.", "The remaining notes are on the crystal's structure and ground state.", "The gap in r²SCAN is typically 20 to 30% too narrow, by our tests."], "caution": "Some of these results are doubtful; see the notes after them.", "structure": {"cell": {"a": 6.569, "b": 3.368, "c": 5.746, "beta": 95.8}, "sites": [["Sc", "4i", 0.1784, 0, 0.2254], ["O", "4i", 0.1426, 0, 0.8536], ["O", "4i", 0.4012, 0, 0.5452]], "relaxed_in": "r²SCAN", "starting_structure": "a calculated one from the Open Quantum Materials Database"}, "values": {"host_band_gap_eV": 6.71, "stable_charges": null, "transition_levels": [{"charges": "+2/+1", "above_valence_band_eV": 1.51, "below_conduction_band_eV": 5.2}, {"charges": "+1/-1", "above_valence_band_eV": null, "below_conduction_band_eV": null}, {"charges": "-1/-2", "above_valence_band_eV": null, "below_conduction_band_eV": null}]}, "ground_state": {"method": "r²SCAN", "program": "our DFT code", "energy_above_hull_meV_per_atom": 77, "magnetic_order": "none"}, "notes_on_the_results": {"notes": ["Charges from +2 to −2 were calculated, in a supercell of 96 atoms whose images lie 10.7 Å apart. There, at one mean-value k-point, away from Γ, VASP relaxed 19 defect structures with PBEsol, and then, with r²SCAN, the best at each charge that the defect held. A relaxation stops, often at its first step in the second functional, once it is predicted to gain under 4 meV more in the first or 8 meV in the second, and that gain is counted. One that runs out of steps may have up to 50 meV left. The size correction (after Kumagai and Oba) uses a static permittivity of 12.0 to 13.6 by axis. Of two sites it is on the one that is lowest at a charge of −2, by 1.05 eV in PBEsol. Its other charges were started only there, and on another site its levels may differ.", "VASP then ran DD-RSH-CAM on five of the defect's structures and on the perfect cell, with the atoms held. Those are the states that were stable in r²SCAN or might become so, and the hybrid hasn't tested any other charge. The valence-band top is the perfect cell's highest level, moved by r²SCAN's step from its k-point to the true top, and the gap of 6.7 eV is DD-RSH-CAM's by our DFT code. DD-RSH-CAM's share of exact exchange falls from 100% at short range to 22% at long range, which is the inverse of the crystal's electronic permittivity, and is half way between at 0.3 Å.", "The study in r²SCAN has these doubts. At a charge of −1, but for the move of the conduction-band bottom to HSE06's, electrons are bound hardly more deeply than in the perfect crystal, if at all, and may lie on the host. So that charge isn't counted. The closed shell at a charge of 0 came out unstable beside a stable open one, from whose structure it wasn't started. So a lower form or spin of it may have been missed, and its energy and levels aren't settled. Whether a charge more negative than 0 is stable isn't known, since that turns on an energy that this method can't give. The hybrid ran only on its structures, so a level beside a charge of 0 and −1 isn't settled here either.", "As the Fermi level rises through the gap, the defect's charge seems to go from +2 to +1, then −1, then −2. (+2/+1) lies 1.51 eV above the valence-band top and 5.20 eV below the conduction-band bottom. (+1/−1) isn't settled, and came out 4.80 eV above the valence-band top and 1.91 eV below the conduction-band bottom. It takes more than one electron at once (negative U), and there the charge 0 lies 0.32 eV higher. (−1/−2) isn't settled, and came out 5.19 eV above the valence-band top and 1.52 eV below the conduction-band bottom.", "Counting from the valence-band top, the study from r²SCAN's energies, in HSE06's gap of 5.3 eV, has (+2/+1) at 0.96 eV; (+1/−1) at 3.63 eV; (−1/−2) at 3.99 eV. That puts (+2/+1) 4.36 eV, (+1/−1) 1.68 eV and (−1/−2) 1.33 eV below HSE06's conduction-band bottom. Not all of that study's levels are settled.", "At a charge of −2, it has 2 O at 1.38 to 1.49 Å, where O had 1 O at 1.45 Å (of which 1 O is now 2.68 Å away), and lies 1.2 Å off the site, and one O atom has moved 1.1 Å towards the defect's site. At a charge of −1, with one unpaired electron and 63% of the atoms' spin on one C and one Sc, it has 2 O at 1.34 to 1.38 Å, where O had 1 O at 1.45 Å (of which 1 O is now 2.79 Å away), and lies 1.4 Å off the site, and one O atom has moved 1.2 Å towards the defect's site. At a charge of +1, with one unpaired electron and 75% of the atoms' spin on one O, it has 3 O at 1.26 to 1.31 Å, where O had 1 O at 1.45 Å (of which 1 O is now 2.89 Å away), and lies 1.5 Å off the site, and 2 O atoms have moved 0.8 to 1.0 Å towards the defect's site. At a charge of +2, it has 2 O at 1.27 to 1.34 Å, where O had 1 O at 1.45 Å, and lies 0.8 Å off the site, and one O atom has moved 0.7 Å towards the defect's site.", "At a charge of 0, DD-RSH-CAM leaves a force of 1.4 eV/Å, net of any in the perfect cell, on an atom of a localised state that misses being stable by 0.32 eV, so that state might gain up to some tenths of an eV by relaxing."]}, "run_times": {"this_property": ["Our DFT code, r²SCAN DFPT permittivity and Born charges with their ground state (6 atoms, 160 k-points, further k-points of its own for the field's response): 22 s on 4 vCPUs (AMD EPYC 7R43).", "Our DFT code, RPA@r²SCAN dielectric matrix at one q-point with its ground state (6 atoms, 9 k-points, 568 empty bands, 150 eV screening cutoff): 6 s on 4 vCPUs (AMD EPYC).", "Our DFT code, DD-RSH-CAM single point (6 atoms, 100 k-points): 10 s on 16 vCPUs (AMD EPYC).", "Our DFT code, DD-RSH-CAM's screened stand-in single point with band energies (6 atoms, 100 k-points, bands at 8 k-points): 42 s on 16 vCPUs (AMD EPYC).", "Our DFT code, r²SCAN single point (6 atoms, 160 k-points): 4 s on 4 vCPUs (Intel Xeon 6975P-C).", "Our DFT code, HSE06 single point with band energies (6 atoms, 100 k-points, bands at 8 k-points): 19 s on 16 vCPUs (AMD EPYC).", "Our DFT code, r²SCAN single point with band energies (6 atoms, 300 k-points, bands at 4 k-points): 3 s on 4 vCPUs (AMD EPYC 9R45).", "Our DFT code, r²SCAN DFPT Γ-point phonons, permittivity and Born charges with their ground state (6 atoms, 160 k-points, further k-points of its own for the field's response): 13 s on 4 vCPUs (Intel Xeon 6975P-C).", "pydefect, finite-size charge corrections, 22 runs: 2 to 3 s each on 4 vCPUs (AMD EPYC), summing to 51 s.", "Its runs, timed or not, include those on the perfect crystal, and the semilocal search for the defect's structures."]}}